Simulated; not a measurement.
{"material": "amorphous SiO₂/largely crystalline HfO₂ with an oxide layer of 75% B and 25% Hg", "family": "dipole layers between amorphous silica and largely crystalline hafnia", "design": {"dopant": "Hg", "codopant": "B", "share": 75}, "added_cations_1e14_per_cm2": {"B": 5.44, "Hg": 1.81}, "method": "Learned potentials made this structure. NEP89 quenched the two films, and PET-MAD relaxed them, and then, with every mass set to 25 u, melted the middle of the stack at 5000 K, held it at 3200 K for 4.5 ps, cooled it to 1400 K in 9 ps and then to 100 K, and relaxed it. r²SCAN at 500 eV (PAW, Γ point, dipole correction) then relaxed it for up to 12 steps, towards 0.12 eV/Å. Atoms tagged 0 stayed where the potentials put them, and those tagged 2 moved as one body. The undoped stacks' and crystalline oxides' values were calculated beforehand in the DFT code, with the same PAW files. A threshold shift is the vacuum step of a blank, which is the same stack with a layer of HfO₂, less this stack's.", "check_against_measurements": "This method missed its check: for six elements, differences between mean shifts were 0.32 V off, where 0.25 was allowed and predicting no change gives 0.44. That supports a large change's direction, and not its size. The other quantities are unchecked. No measured shift was compared for B. No measured shift was compared for Hg.", "limits": "There is no silicon channel, gate metal or fixed charge, and the layer was put at the interface by hand. The potentials have no explicit long-range electrostatics. PET-MAD's energies favour large dipoles more than r²SCAN's do, so it probably exaggerates differences between layers. The slab's free faces can set its gap. The melt's height is fixed by an assumed volume for each oxide, which the added thickness mostly repeats.", "note": "This is one small glass. Its step scatters from glass to glass by 0.6 to 1.2 V, depending on the layer, so only the mean of many is a prediction. A state's shares are as the DFT code divides it among the atoms, and another division would give other shares.", "zero_of_the_shifts": "The blank only adds HfO₂ to HfO₂, which should shift nothing, yet its vacuum step lies 0.26 ± 0.05 V from that of the stack with no layer, for an unknown cause. So the zero of these shifts is unsure by about that much, and those from the blank were mostly more negative than the measured ones.", "threshold_shift_of_all_cells_V": {"mean": -0.563, "standard_error": 0.1, "cells": 96, "mean_from_the_stack_with_no_layer": -0.303}, "r2SCAN": {"vacuum_step_hafnia_less_silica_eV": -1.303, "slab_gap_eV": 3.511, "highest_filled_state_shares": {"O": 0.94, "Si": 0.0, "Hf": 0.06, "B": 0.01, "Hg": 0.0}, "lowest_empty_state_shares": {"O": 0.47, "Si": 0.02, "Hf": 0.03, "B": 0.02, "Hg": 0.46}, "threshold_shift_V": -0.305, "largest_force_left_eV_per_angstrom": 0.099, "dopants": {"B": {"effective_coordination_number": 2.93, "oxygen_bond_angstrom": 1.374, "share_of_its_oxygens_on_Si": 0.12, "share_of_its_oxygens_on_Hf": 0.76}, "Hg": {"effective_coordination_number": 2.14, "oxygen_bond_angstrom": 2.029, "share_of_its_oxygens_on_Si": 0.25, "share_of_its_oxygens_on_Hf": 0.25}}, "Si_O_Si_bridges": 45, "oxygens_on_one_Si": 6, "O_O_bonds": 0}, "structure_from_the_learned_potentials": {"cell_angstrom": [10.5, 10.5, 29.0], "elements": "O O O Si O Si O Si O O O Si Si O Si O Si O O Si O O O Si Si O O O Si Si O Si O Si O Si O Si O Si O O Si O Si O O O O Si O O O O O O O O O O Si O Si O Si O O O O O Si O Hf Hf O Hf O O O O O O Hf O Hf Hf O Hf O Hf O O O O O Hf Hf Hf O O Hf O Hf O O O O Hf Hf O O O Hf O O O Hf O O Hf O O O Hf O O O O O O Hf O Hf O O O Hf O O Hf O O Hf O O O B O B Hg O O B O O B Hg B O O B O O", "tags": "1110100110100011111010010000001110010101011001001011010100111100100011102221121221221211112211121112121211212121221211222122212121112122121212211111111111111111111", "positions_angstrom": [[2.709, 5.884, 10.058], [2.387, 2.464, 13.35], [4.428, 0.243, 9.876], [3.048, 6.274, 8.58], [5.778, 5.971, 10.017], [3.704, 4.766, 6.115], [3.866, 1.414, 7.626], [4.407, 0.036, 11.469], [0.511, 8.652, 12.197], [5.513, 8.206, 5.5], [7.103, 5.341, 12.168], [8.765, 9.824, 6.433], [5.03, 0.634, 8.442], [2.208, 0.648, 5.677], [2.031, 8.505, 11.559], [5.895, 10.01, 11.927], [5.65, 7.298, 9.094], [8.208, 8.485, 11.866], [8.577, 1.5, 9.906], [8.962, 6.721, 6.624], [4.345, 5.175, 12.052], [8.94, 5.704, 7.904], [10.147, 10.12, 5.589], [2.775, 5.516, 11.676], [7.987, 1.631, 8.42], [7.657, 6.452, 5.654], [0.04, 3.918, 9.061], [5.44, 9.821, 7.551], [5.764, 9.775, 5.944], [8.961, 4.293, 8.701], [3.222, 9.533, 11.985], [6.625, 8.62, 11.511], [1.856, 4.191, 11.351], [3.611, 1.467, 6.025], [2.461, 5.691, 5.512], [5.705, 5.926, 11.631], [8.666, 0.412, 7.623], [9.944, 1.281, 10.729], [1.766, 6.825, 7.759], [0.754, 9.682, 9.253], [6.324, 6.992, 7.698], [8.085, 4.206, 10.087], [2.295, 3.704, 14.354], [6.371, 1.542, 8.493], [6.106, 6.777, 6.092], [9.549, 0.227, 11.887], [8.414, 3.063, 7.771], [5.112, 5.533, 5.689], [1.894, 8.774, 9.967], [1.471, 6.856, 6.15], [6.416, 8.485, 9.895], [9.857, 9.023, 9.845], [4.819, 0.511, 5.349], [9.943, 5.239, 11.362], [8.879, 8.308, 7.029], [8.713, 3.688, 12.973], [3.632, 4.993, 7.736], [3.628, 3.132, 5.703], [2.474, 7.082, 12.157], [0.684, 0.7, 9.838], [9.627, 9.16, 11.473], [5.735, 7.454, 12.206], [1.202, 9.896, 6.095], [1.726, 8.403, 5.616], [8.439, 4.601, 11.649], [1.096, 9.805, 7.7], [4.09, 7.516, 8.779], [7.354, 10.024, 5.616], [10.427, 2.657, 11.349], [3.639, 3.818, 15.223], [0.412, 4.055, 10.695], [10.402, 6.494, 5.882], [4.089, 9.358, 23.217], [9.346, 9.353, 23.23], [5.236, 0.605, 23.651], [5.804, 7.947, 18.389], [2.298, 5.615, 17.537], [0.309, 2.353, 21.833], [6.876, 7.498, 20.0], [5.561, 5.857, 21.832], [5.232, 4.108, 23.647], [7.306, 9.404, 18.036], [4.085, 5.855, 23.217], [8.092, 2.353, 21.646], [9.648, 7.113, 17.243], [1.427, 0.605, 22.115], [7.975, 7.124, 15.671], [2.866, 9.234, 19.413], [2.509, 2.845, 17.597], [8.476, 5.628, 19.623], [0.312, 9.355, 21.834], [8.087, 5.857, 21.646], [4.764, 9.7, 18.652], [7.902, 1.819, 17.859], [0.752, 7.989, 16.071], [1.422, 7.604, 22.111], [4.426, 2.992, 16.812], [6.131, 0.674, 18.166], [10.264, 5.574, 18.402], [2.796, 0.61, 23.59], [2.945, 2.46, 19.556], [10.489, 7.6, 23.645], [2.712, 5.88, 19.461], [5.231, 7.606, 23.648], [2.06, 9.357, 17.599], [7.144, 0.686, 20.008], [8.05, 0.606, 23.608], [9.245, 3.936, 14.824], [4.086, 2.355, 23.219], [5.581, 1.453, 16.414], [2.834, 5.852, 21.628], [2.183, 0.615, 19.897], [1.423, 4.103, 22.112], [2.84, 9.366, 21.63], [6.828, 8.978, 14.745], [5.567, 9.358, 21.838], [8.836, 2.124, 19.703], [5.517, 4.369, 17.734], [2.792, 4.106, 23.586], [9.344, 2.351, 23.229], [0.307, 5.852, 21.829], [7.745, 6.018, 17.656], [8.046, 7.606, 23.603], [6.677, 4.106, 22.128], [10.488, 4.102, 23.647], [6.669, 4.348, 19.848], [2.839, 2.353, 21.629], [9.326, 3.978, 20.135], [2.792, 7.607, 23.58], [4.722, 1.965, 18.807], [8.646, 9.406, 19.574], [1.672, 4.068, 19.902], [9.341, 5.851, 23.228], [9.833, 0.462, 19.831], [8.046, 4.104, 23.602], [8.095, 9.363, 21.647], [0.894, 4.247, 17.313], [10.493, 0.602, 23.65], [9.3, 7.541, 19.318], [6.681, 0.606, 22.132], [2.186, 5.153, 13.543], [5.566, 2.355, 21.839], [6.676, 7.606, 22.129], [0.928, 3.569, 15.254], [9.999, 2.701, 17.814], [1.689, 7.629, 19.982], [8.951, 2.222, 17.052], [8.907, 2.234, 15.712], [3.385, 1.529, 13.385], [1.741, 6.728, 14.794], [3.57, 0.802, 14.508], [4.148, 1.414, 12.24], [6.8, 7.955, 15.592], [4.077, 7.343, 19.155], [7.533, 4.74, 15.556], [5.491, 4.355, 19.104], [5.192, 10.128, 14.651], [7.631, 5.846, 16.278], [5.777, 7.581, 16.418], [4.238, 4.387, 19.709], [0.89, 8.973, 17.1], [10.101, 5.473, 15.959], [10.13, 9.152, 17.615]]}, "structure_after_r2SCAN": {"cell_angstrom": [10.5, 10.5, 29.0], "elements": "O O O Si O Si O Si O O O Si Si O Si O Si O O Si O O O Si Si O O O Si Si O Si O Si O Si O Si O Si O O Si O Si O O O O Si O O O O O O O O O O Si O Si O Si O O O O O Si O Hf Hf O Hf O O O O O O Hf O Hf Hf O Hf O Hf O O O O O Hf Hf Hf O O Hf O Hf O O O O Hf Hf O O O Hf O O O Hf O O Hf O O O Hf O O O O O O Hf O Hf O O O Hf O O Hf O O Hf O O O B O B Hg O O B O O B Hg B O O B O O", "tags": "1110100110100011111010010000001110010101011001001011010100111100100011102221121221221211112211121112121211212121221211222122212121112122121212211111111111111111111", "positions_angstrom": [[2.714, 5.833, 10.037], [2.286, 2.383, 13.395], [4.421, 0.228, 9.873], [3.048, 6.274, 8.58], [5.743, 5.953, 10.025], [3.704, 4.766, 6.115], [3.866, 1.414, 7.626], [4.363, -0.014, 11.464], [0.472, 8.624, 12.198], [5.513, 8.206, 5.5], [7.07, 5.31, 12.172], [8.765, 9.824, 6.433], [5.03, 0.634, 8.442], [2.208, 0.648, 5.677], [1.983, 8.43, 11.571], [5.857, 9.99, 11.939], [5.649, 7.281, 9.097], [8.175, 8.478, 11.881], [8.577, 1.49, 9.904], [8.962, 6.721, 6.624], [4.311, 5.159, 12.082], [8.94, 5.704, 7.904], [10.147, 10.12, 5.589], [2.771, 5.495, 11.633], [7.987, 1.631, 8.42], [7.657, 6.452, 5.654], [0.04, 3.918, 9.061], [5.44, 9.821, 7.551], [5.764, 9.775, 5.944], [8.961, 4.293, 8.701], [3.209, 9.435, 11.96], [6.595, 8.607, 11.518], [1.81, 4.205, 11.418], [3.611, 1.467, 6.025], [2.461, 5.691, 5.512], [5.677, 5.905, 11.64], [8.666, 0.412, 7.623], [9.936, 1.254, 10.731], [1.766, 6.825, 7.759], [0.74, 9.645, 9.254], [6.324, 6.992, 7.698], [8.08, 4.195, 10.09], [2.129, 3.537, 14.501], [6.371, 1.542, 8.493], [6.106, 6.777, 6.092], [9.524, 0.207, 11.89], [8.414, 3.063, 7.771], [5.112, 5.533, 5.689], [1.848, 8.696, 9.972], [1.471, 6.856, 6.15], [6.409, 8.465, 9.902], [9.825, 9.011, 9.843], [4.819, 0.511, 5.349], [9.902, 5.201, 11.401], [8.879, 8.308, 7.029], [8.634, 3.624, 13.0], [3.632, 4.993, 7.736], [3.628, 3.132, 5.703], [2.376, 6.986, 12.178], [0.684, 0.658, 9.861], [9.597, 9.141, 11.473], [5.704, 7.434, 12.201], [1.202, 9.896, 6.095], [1.726, 8.403, 5.616], [8.404, 4.551, 11.673], [1.096, 9.805, 7.7], [4.09, 7.516, 8.779], [7.354, 10.024, 5.616], [10.416, 2.631, 11.35], [3.403, 3.511, 15.48], [0.382, 4.04, 10.716], [10.402, 6.494, 5.882], [3.912, 8.885, 23.424], [9.169, 8.88, 23.436], [5.058, 0.132, 23.858], [5.651, 7.427, 18.534], [1.963, 5.189, 17.784], [0.132, 1.88, 22.039], [6.669, 7.022, 20.21], [5.384, 5.384, 22.039], [5.055, 3.635, 23.853], [7.131, 8.932, 18.234], [3.908, 5.381, 23.423], [7.914, 1.88, 21.853], [9.368, 6.768, 17.428], [1.25, 0.132, 22.321], [7.726, 6.88, 15.858], [2.721, 8.761, 19.635], [2.233, 2.407, 17.787], [8.2, 5.192, 19.795], [0.135, 8.882, 22.041], [7.91, 5.384, 21.852], [4.612, 9.184, 18.908], [7.675, 1.383, 18.008], [0.509, 7.643, 16.337], [1.244, 7.131, 22.317], [4.138, 2.464, 16.969], [5.914, 0.189, 18.368], [9.837, 5.078, 18.462], [2.618, 0.137, 23.796], [2.693, 1.99, 19.743], [10.312, 7.126, 23.851], [2.53, 5.402, 19.677], [5.054, 7.132, 23.854], [1.864, 8.956, 17.852], [6.947, 0.233, 20.194], [7.873, 0.132, 23.814], [8.966, 3.735, 14.929], [3.909, 1.881, 23.426], [5.339, 0.933, 16.614], [2.657, 5.378, 21.834], [1.991, 0.126, 20.123], [1.246, 3.63, 22.319], [2.663, 8.893, 21.836], [6.653, 8.731, 14.823], [5.39, 8.885, 22.044], [8.608, 1.699, 19.877], [5.264, 3.806, 17.906], [2.615, 3.633, 23.792], [9.166, 1.878, 23.436], [0.13, 5.379, 22.036], [7.316, 5.77, 17.822], [7.869, 7.133, 23.809], [6.5, 3.633, 22.335], [10.311, 3.629, 23.853], [6.44, 3.873, 20.008], [2.662, 1.88, 21.835], [9.065, 3.552, 20.335], [2.615, 7.134, 23.786], [4.45, 1.447, 18.976], [8.462, 8.978, 19.78], [1.46, 3.615, 20.146], [9.164, 5.378, 23.435], [9.621, 0.056, 20.074], [7.868, 3.631, 23.809], [7.918, 8.89, 21.853], [0.614, 3.833, 17.416], [10.316, 0.129, 23.856], [9.09, 7.088, 19.511], [6.504, 0.133, 22.338], [2.111, 5.02, 13.774], [5.389, 1.882, 22.045], [6.499, 7.133, 22.336], [0.718, 3.32, 15.338], [9.776, 2.271, 18.0], [1.539, 7.161, 20.192], [8.702, 1.881, 17.219], [8.648, 2.057, 15.883], [3.29, 1.452, 13.405], [1.536, 6.449, 15.065], [3.505, 0.727, 14.528], [4.034, 1.344, 12.247], [6.567, 7.74, 15.707], [3.916, 6.804, 19.265], [7.246, 4.523, 15.673], [5.258, 3.832, 19.276], [5.052, 9.936, 14.679], [7.297, 5.609, 16.425], [5.509, 7.399, 16.496], [4.019, 3.867, 19.9], [0.671, 8.591, 17.391], [9.834, 5.19, 16.061], [9.918, 8.774, 17.921]]}, "run_times": ["melt and quench of 2 cells with the learned potential PET-MAD, 64 runs (163 atoms): 2,008 to 6,392 s each on 4 vCPUs (AMD EPYC, Intel Xeon).", "r²SCAN relaxation, 120 runs (163 atoms): 135 to 1,587 s each on 16 vCPUs (AMD EPYC, Intel Xeon).", "HSE06 single point, 3 runs (163 atoms): 745 to 1,022 s each on 16 vCPUs (Intel Xeon)."]}